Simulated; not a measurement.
{"formula": "Sr3In11", "space_group": "Immm", "property": "optical response and colour of a metal", "method": {"name": "r²SCAN", "program": "dft", "known_error": "In our tests on 21 metals, its reflectance near 633 nm missed the measured one by 4 percentage points in the median, but by 19 to 28 in copper, TiN and AuAl₂, and in an earlier test by 38 in VN."}, "notes": ["The spectrum is that of independent particles, without local fields or spin–orbit coupling. The free electrons' damping isn't calculated, but taken as 0.1 eV. The transitions between bands are smeared by 0.1 eV, and their lifetimes, which would smooth peaks and dips, are left out.", "A reflectance is a flat surface's at normal incidence, and the colour is that of its mirror reflection in daylight. They and ε are means over polarisations. The film is free-standing and has that mean ε, and the sunlight is AM1.5G. The sphere is far smaller than the wavelength, and a value for a range is a mean over photon energy. The dip is the lowest clear local minimum from 390 to 750 nm, and its place is only rough.", "The lowest plasmon is taken as the first energy at which ε₁ rises through zero with an ε₂ under 2, or under 5 if that zero is sharp. The strongest peak of energy loss can lie far higher. Over 8 eV ε₁ often grazes zero, so the plasmon can be many eV wide, and another zero could have counted. Its energy hasn't been tested against measurement."], "structure": {"cell": {"a": 4.894, "b": 11.352, "c": 14.349}, "sites": [["Sr", "2a", 0, 0, 0], ["Sr", "4i", 0, 0, 0.3138], ["In", "2d", 0.5, 0, 0.5], ["In", "4h", 0, 0.2, 0.5], ["In", "8l", 0, 0.2755, 0.1476], ["In", "8l", 0, 0.374, 0.341]], "relaxed_in": "r²SCAN", "starting_structure": "a calculated one from the Materials Project"}, "values": {"unscreened_plasma_energy_of_free_electrons_eV": 4.35, "least_unscreened_plasma_energy_over_polarisations_eV": 3.99, "polarisation_of_plasmon_and_onset": "along a", "lowest_plasmon_eV": 11.01, "interband_onset_eV": null, "reflectance_percent": {"450 nm": 68, "550 nm": 67, "633 nm": 64, "650 nm": 64}, "permittivity_at_633_nm": {"ε1": -7.8, "ε2": 27}, "dip_in_reflectance": {"wavelength_nm": 690, "reflectance_percent": 64}, "interband_ε2": {"0.5 eV": 96, "0.75 eV": 56, "1 eV": 39, "1.25 eV": 32, "1.5 eV": 30, "2 eV": 27, "3 eV": 13, "5 eV": 3.2}, "plasmonic_quality_−ε1/ε2_at_633_nm": 0.29, "colour_CIELAB": {"L*": 85, "a*": -2, "b*": -2, "C*": 2}, "sunlight_absorbed_by_an_opaque_piece_percent": 31, "daylight_through_a_10_nm_film_percent": 16, "width_of_hyperbolic_range_eV": 0.0, "absorption_of_a_small_sphere_in_water_um2_per_um3": {"400 to 700 nm": 12, "700 to 1350 nm": 4.3}, "mean_interband_ε2_from_800_to_2500_nm": 46}, "ground_state": {"method": "r²SCAN", "program": "dft", "energy_above_hull_meV_per_atom": 7, "magnetic_order": "none"}, "notes_on_the_results": {"notes": ["The free electrons' plasma energy is 4.35 eV (4.6 along a, 4.0 along b and 4.5 along c). The plasmon is given for light polarised along a, where the crystal conducts best. With the transitions between bands, the lowest plasmon lies at 11.01 eV, where that polarisation's ε₁ rises through zero and ε₂, with the free electrons' part, is 0.16.", "For light polarised along a, the ε₂ of the transitions between bands is already over 1 at 0.3 eV, the lowest energy that is looked at, so no onset is given. A clear window, in which it stays under 1 just above the plasmon, is looked for only where the plasmon lies under 5 eV.", "At 633 nm, depending on the polarisation, it reflects 62% along a, 64% along b and 66% along c, a contrast of 5 points by the unrounded values.", "The absorption of a small sphere of it in water has no strong, clear peak between 0.5 and 5 eV, but rises to 141 μm² per μm³ by 5 eV. The sphere's plasmon needs ε₁ near −3.5 and a small ε₂."]}, "run_times": {"this_property": ["r²SCAN single point with independent-particle optics (14 atoms, 160 k-points, 123 empty bands): 61 min on 4 vCPUs (AMD EPYC)."]}}